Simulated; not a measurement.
{"formula": "BiCuO2", "space_group": "P6_3/mmc", "property": "band gap under pressure", "method": {"name": "r²SCAN, from cells of slightly less and more volume with the shape and atoms relaxed, at 0 K", "program": "dft", "known_error": "In our tests of r²SCAN on nine mostly stiff crystals without moments, the gap's dE/d ln V was on average 1.0 eV from the measured one and its dE/dP 7 meV per GPa, though a soft crystal's error per GPa can be many times that."}, "notes": ["The remaining notes are on the crystal's structure and ground state.", "r²SCAN binds monovalent Cu in oxides too weakly against divalent Cu and the metal, by about 0.1 eV for each Cu atom in our test against measurement. So it makes Cu₂O unstable against CuO and Cu, though the real one is stable.", "r²SCAN puts Cu's and Ag's filled d levels too high, so such a compound's gap is typically 0.8 to 1.5 eV too narrow, and can close.", "With spin–orbit coupling a gap in r²SCAN is usually too narrow, so it needn't be nearer the real one than the gap without."], "caution": "Some of these results are doubtful; see the notes after them.", "values": {"gap_slope_with_pressure_meV_per_GPa": -2.4, "gap_slope_with_log_volume_eV": 0.25, "least_direct_gap_slope_with_log_volume_eV": -2.65, "hydrostatic_bulk_modulus_GPa": 106}, "structure": {"cell": {"a": 3.721, "c": 11.479}, "sites": [["Bi", "2a", 0, 0, 0], ["Cu", "2c", "1/3", "2/3", 0.25], ["O", "4f", "1/3", "2/3", 0.0931]], "relaxed_in": "r²SCAN", "starting_structure": "a calculated one from the Alexandria database"}, "ground_state": {"method": "r²SCAN", "program": "dft", "energy_above_hull_meV_per_atom": 142, "band_gap_eV": 0.61, "band_gap_with_spin_orbit_eV": 0.24, "magnetic_order": "none"}, "notes_on_the_results": {"notes": ["With 2% less and more volume (steps of 0.02 in ln V), and the shape and atoms relaxed, the pressure changes by +2.20 and −2.03 GPa, which is a bulk modulus of 106 GPa. Each 1% of volume changes a by 0.46% and c by 0.09%.", "The r²SCAN gap changes by −6 meV when squeezed and by +4 meV when stretched, so dE/d ln V is 0.25 eV and dE/dP is −2.4 meV per GPa.", "The least direct gap changes by +53 meV when squeezed and by −53 meV when stretched, so its dE/d ln V is −2.65 eV and its dE/dP is 25.1 meV per GPa.", "A slope of under 1 eV in the volume is within the method's error, so even its sign is unsure.", "Spin–orbit coupling more than halves the gap in r²SCAN, so these values, which leave it out, may be far off.", "The remaining notes are on the crystal's structure and ground state.", "Another structure of this formula, one from the Materials Project in space group P2_1/m, lies 92 meV per atom below the crystal."]}, "run_times": {"this_property": ["r²SCAN relaxation in a fixed cell, 5 runs (8 atoms, 400 k-points): from 11 s to 34 s (both of those: 3 steps) on 4 vCPUs (AMD EPYC), summing to 2.3 min.", "r²SCAN single point with band energies, 3 runs (8 atoms, bands at 40 k-points): from 7 s (243 k-points) to 7 s (192 k-points) on 4 vCPUs (AMD EPYC), summing to 21 s.", "Together these used 11 vCPU-minutes."]}}